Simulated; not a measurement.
{"formula": "BaMn2As2", "space_group": "I4/mmm", "property": "relaxed structure and ground state", "method": {"name": "BLYP", "program": "dft", "in_general": "The crystal is relaxed with density functional theory in a plane-wave PAW code, using BLYP, a GGA functional, with spin. DFT starts from a learned potential's guess (PET-MAD or PET-OMat) where that lies near the starting structure, and from the starting structure too where the guess goes far. A few collinear magnetic orders are tried wherever a moment survives, and the relaxation keeps the starting symmetry unless such an order lowers it. All this is at 0 K, for perfectly ordered crystals, without zero-point energy, spin–orbit coupling, a Hubbard U or long-range dispersion forces."}, "structure": {"cell": {"a": 4.185, "c": 13.716}, "sites": [["Ba", "2a", 0, 0, 0], ["Mn", "4d", 0, 0.5, 0.25], ["As", "4e", 0, 0, 0.356]], "relaxed_in": "BLYP", "starting_structure": "a calculated one from the Materials Project", "before_relaxation": {"space_group": "I4/mmm", "cell": {"a": 4.264, "c": 13.381}, "sites": [["Ba", "2a", 0, 0, 0], ["Mn", "4d", 0, 0.5, 0.25], ["As", "4e", 0, 0, 0.3619]]}}, "values": {"volume_Å3_per_atom": 24.02, "density_g_per_cm3": 5.49, "formation_energy_eV_per_atom": -0.666, "band_gap_eV": 0.28, "least_direct_gap_eV": 0.36, "magnetic_order": "antiferromagnetic", "net_spin_moment_μB_per_formula_unit": 0.0, "largest_atomic_spin_moment_μB": 3.48}, "notes_on_the_results": {"notes": ["Relaxed BaMn₂As₂: space group I4/mmm, 5 atoms in the primitive cell, 24.02 Å³ per atom, 5.49 g/cm³", "Neighbours: Ba has 8 As at 3.56 Å [BaAs₈ cube]. Mn has 4 As at 2.55 Å and 4 Mn at 2.96 Å [MnAs₄ tetrahedron]. As has 4 Mn at 2.55 Å and 4 Ba at 3.56 Å.", "DFT ends in this structure both from the starting structure and from a learned potential's guess.", "Formation energy: −0.666 eV per atom, from bcc Ba (space group Im-3m), α-Mn (space group I-43m, taken as ferrimagnetic, unlike the real metal) and grey As (space group R-3m).", "Magnetism: antiferromagnetic, with no net moment. Spins are opposed in all of the Mn–Mn pairs at 2.96 Å and in none at 4.19 Å. The spins form alternating (101) layers, 2.0 Å apart. The moments within atomic spheres, whose radii are about 0.4 of each atom's shortest bond and so grow with it, are Mn ±3.48 μB.", "This is the lowest state found from 23 collinear starts. On one structure close to the final one, rougher runs with fewer k-points give the states these energies in meV per Mn, by the share of Mn–Mn pairs that are opposed: this order (all at 2.96 Å and all at 6.86 Å), −405; all at 2.96 Å and none at 6.86 Å, −388; half at 2.96 Å and none at 6.86 Å, −267; half at 2.96 Å and half at 6.86 Å, −209; parallel, 0. With each relaxed and with the full k-points, this state lies 345 meV per Mn below parallel spins. The list leaves out further states, from +4.7 up.", "Band gap (BLYP): 0.28 eV, indirect, from Γ to a point near k = (0, 0, 0.56). At their nearest, the two edges' k-points lie 0.25 Å⁻¹ apart. The least direct gap is 0.36 eV, at a point near k = (0, 0, 0.62). Here k is in the reciprocal axes of the conventional cell."]}, "run_times": {"this_calculation": ["BLYP single point, 46 runs: from 4 s (5 atoms, 72 k-points, spin-polarised) to 36 s (20 atoms, 98 k-points, spin-polarised, light settings) on 4 vCPUs, summing to 8.2 min.", "BLYP single point, 3 runs (spin-polarised, light settings): from 11 s (10 atoms, 288 k-points) to 20 s (20 atoms, 128 k-points) on 16 vCPUs, summing to 44 s.", "BLYP relaxation, 7 runs (5 atoms, spin-polarised): from 14 s (147 k-points, 6 steps) to 30 s (400 k-points, 6 steps) on 4 vCPUs (AMD EPYC), summing to 2.6 min.", "BLYP relaxation, 6 runs (spin-polarised): from 4 s (10 atoms, 96 k-points, 2 steps) to 16 s (20 atoms, 48 k-points, 6 steps) on 16 vCPUs, summing to 70 s.", "BLYP single point with band energies, 2 runs (5 atoms, 400 k-points, spin-polarised): 10 s (bands at 10 k-points) and 29 s (bands at 112 k-points) on 4 vCPUs (AMD EPYC).", "Together these used 76 vCPU-minutes."]}}